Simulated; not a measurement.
{"formula": "Ni5Pt4", "space_group": "C2/m", "property": "magnetic moments under pressure", "method": {"name": "r²SCAN, from cells of slightly less and more volume with the shape and atoms relaxed, at 0 K", "program": "dft", "known_error": "In our tests of r²SCAN on three strongly magnetic metals, the net moment's fall with pressure was within 12% of the measured one in two of them, but three times too small in YFe₂, and in 29 crystals whose d ln m/d ln V was 1 or more, another meta-GGA found no magnetic order in half, and typically differed by a factor of two in the rest."}, "notes": ["The values leave out spin–orbit coupling.", "The remaining notes are on the crystal's structure and ground state.", "r²SCAN can give a metal moments that are too large, or that the real one lacks, and can choose the wrong order."], "caution": "The crystal's structure or ground state is in some doubt; see the notes after the results.", "structure": {"cell": {"a": 8.355, "b": 3.69, "c": 7.968, "beta": 108.91}, "sites": [["Ni", "2a", 0, 0, 0], ["Ni", "4i", 0.0016, 0, 0.3312], ["Ni", "4i", 0.3332, 0, 0.7798], ["Pt", "4i", 0.3332, 0, 0.442], ["Pt", "4i", 0.3445, 0, 0.112]], "relaxed_in": "r²SCAN", "starting_structure": "a calculated one from the Alexandria database"}, "values": {"log_moment_slope_with_log_volume": 0.66, "hydrostatic_bulk_modulus_GPa": 228}, "ground_state": {"method": "r²SCAN", "program": "dft", "energy_above_hull_meV_per_atom": 31, "magnetic_order": "ferromagnetic"}, "notes_on_the_results": {"notes": ["With 2% less and more volume (steps of 0.02 in ln V), and the shape and atoms relaxed, in the same magnetic order, the pressure changes by +4.81 and −4.31 GPa, which is a bulk modulus of 228 GPa. Each 1% of volume changes a by 0.33%, b by 0.33% and c by 0.35%, and the angles too.", "The integral of the spin density's size, which is 0.75 μB per atom, changes by −1.34% when squeezed and by +1.31% when stretched, so d ln m/d ln V is 0.66. The net moment changes by −0.062 and +0.061 μB per formula unit.", "The remaining notes are on the crystal's structure and ground state.", "Another structure of this formula, one from Alexandria in space group I4/mmm, lies 6 meV per atom below the crystal."]}, "run_times": {"this_property": ["r²SCAN relaxation in a fixed cell, 9 runs (9 atoms, 800 k-points, spin-polarised): from 31 s (2 steps) to 70 s (4 steps) on 16 vCPUs (AMD EPYC), summing to 7.3 min."]}}